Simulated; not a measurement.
{"formula": "ZrCoSb", "space_group": "F-43m", "property": "sound speeds, the Debye temperature, and rough estimates of the thermal conductivity", "method": {"name": "Christoffel's equation for sound, starting from the crystal as relaxed in RPBE", "program": "dft", "run_in": "RPBE", "by_quantity": ["Debye temperature, longitudinal speed of sound, transverse speed of sound: RPBE, from the elastic constants"], "in_general": "The elastic constants, from strained cells in the ground state's own method, give the speeds and the Debye temperature. Cahill's model gives the conductivity of a glass, and Slack's formula a rough one for the crystal, with no scattering calculated and the anharmonicity guessed from Poisson's ratio. In our test on 51 measured crystals, with r²SCAN's elastic constants, Slack's was typically off by a factor of 2.6, either way. The ground state's own program gives the stresses. Our own scripts fit the elastic constants to them, and apply the published formulas."}, "values": {"longitudinal_sound_speed_of_a_polycrystal_in_km/s": 5.4, "shear_sound_speed_of_a_polycrystal_in_km/s": 3.1, "Debye_mean_of_the_sound_speeds_in_km/s": 3.43, "highest_sound_speed_in_any_direction_in_km/s": 5.68, "lowest_sound_speed_in_any_direction_in_km/s": 2.88, "acoustic_impedance_of_a_polycrystal_in_MRayl": 42.1, "Debye_temperature_from_the_elastic_constants_in_K": 381, "least_lattice_thermal_conductivity_at_300_K_by_Cahill's_model_in_W/(m_K)": 0.81, "lattice_thermal_conductivity_at_300_K_by_Slack's_formula_in_W/(m_K)": 29.8}, "structure": {"cell": {"a": 6.14}, "sites": [["Zr", "4a", 0, 0, 0], ["Co", "4c", 0.25, 0.25, 0.25], ["Sb", "4b", 0.5, 0.5, 0.5]], "relaxed_in": "RPBE", "starting_structure": "a calculated one from the Open Quantum Materials Database"}, "notes_on_the_results": {"notes": ["Sound, from the elastic constants by the DFT code's RPBE: in a polycrystal 5.40 km/s lengthwise and 3.10 in shear, from a bulk modulus of 127 GPa, a shear modulus of 74.9 GPa and a density of 7.80 g/cm³. Its acoustic impedance is 42.1 MRayl.", "The three waves' speeds in km/s are 5.68, 2.88 and 2.88 along a. Over all directions they range from 2.88 to 5.68.", "Debye temperature: 381 K, from a mean speed of 3.43 km/s, which is over the single crystal's directions and weights the slowest waves most.", "Cahill's model gives 0.81 W/(m K) at 300 K for the conductivity that its lattice would have as a glass, which is roughly the least that it could have.", "Slack's formula gives 30 W/(m K) at 300 K, for 3 atoms in the primitive cell and a Grüneisen parameter of 1.52, which is only guessed from Poisson's ratio, 0.25. No scattering of phonons was calculated."]}, "run_times": {"this_calculation": ["RPBE relaxation in a fixed cell for the elastic constants, 2 runs (3 atoms, 7×7×7 k-mesh, 3 steps): 5 s each on 4 vCPUs (AMD EPYC)."]}}